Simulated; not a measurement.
{"property": "core-level binding energies and their shifts (XPS)", "surface": "bare anatase TiO₂(101)", "species": "SiMe3Cl (chlorotrimethylsilane), after a reaction on the surface. It is split into C3H9Si (bonded to the surface's O) and Cl (bonded to the surface's Ti). Within the adsorbate 1 Si–Cl bond opened.", "structure_from": "r²SCAN+rVV10 in our DFT code relaxed it, after a search with a learned potential. That search was for the whole adsorbate and met this product on the way, so other products may lie lower, and the barrier to it wasn't calculated. In that functional it lies at -1.34 eV from the clean slab and the free adsorbate.", "series": ["Core levels of the products of the adsorption of trimethylsilyl compounds, Me3SiX, on bare anatase TiO₂(101), changing the group X", "Core levels of the products of the adsorption of the methylchlorosilanes on bare anatase TiO₂(101), changing the number of Cl", "Core levels of the products of the adsorption of SiMe3Cl on bare oxides, changing the oxide", "Core levels of the products of the adsorption of SiMe3Cl on bare TiO₂ and SrTiO₃, changing the form and face"], "slab": "The slab was cut from the bulk crystal, with 4 corrugated layers, of which the lowest is held. Its back is bare and relaxed. Here its cell has 96 O, 48 Ti, Si, 3 C, 9 H and Cl in all, on 1.16 nm², which makes 0.86 of the added species per nm².", "definition": "A binding energy is the energy that takes one electron out of that atom's core shell, with the other electrons relaxed and the nuclei held, as in the main line of an X-ray photoelectron spectrum (XPS). It counts from the clean face's vacuum level, with the substrate's own lines held where they are on the clean face, as spectra are aligned in practice. A measured spectrum counts from the sample's Fermi level, and so lies several eV lower, so it's the distances between the lines here, the substrate's included, that compare with one. A shift is this line less the other, so that a positive one is a higher binding energy. Its initial-state part is the change in the depth of the shell's Kohn–Sham level without a hole, and its final-state part is the rest, which is negative where the hole is better screened. Satellites, multiplets and vibrations are left out.", "method": "Plane-wave PAW DFT in VASP 6.6.1, in r²SCAN, HSE06 and PBEsol, all on that one structure, with a cutoff of 450 eV, real-space projectors, Gaussian smearing of 0.05 eV, the Γ point, and the Coulomb kernel cut off across the vacuum. The PAW files are O, Ti_sv, Si_GW, C, H and Cl_GW. Each energy is the difference of two self-consistent total energies, with and without the hole (ΔSCF). The hole is spherical and has no spin, and the rest of the core is frozen. The runs have no spin. The electron leaves the slab. Our own classical correction turns the thin slab, with a hole in every cell, into a thick solid with one hole. It treats the hole as a charge in a layered dielectric (after Komsa and Pasquarello, Phys. Rev. Lett. 110, 095505, 2013), whose permittivity is the slab's own answer to a field in r²SCAN. With a hole the bands' fillings are held, with few or no empty bands, so VASP's warnings of too few bands and of their order are expected. The energy is minimised until a step gains under 3 meV, or for at most 16 steps (twice, if those still gain over 30), in PBEsol from the ground state's orbitals, and then in each other functional from the last one's. That aims at the state which grows out of the ground state, though where the hole pulls an empty level down, electrons can drift into it. Charges are Bader's, from critic2, and count the hole's own. They're only a rough guide to a shift, since a hole makes its atom's basin swell, and the border between two atoms of one element moves easily. So a species' gain of Bader electrons overstates what the hole draws from the slab, most of all where its atom is bonded to the surface. A bond here is a distance within about 0.4 Å of the sum of two covalent radii. For H that is 0.3 Å, so a line's fragment may be named without an H that bridges to the surface.", "scale": "The calculation gives only differences, so each functional is made to match one measured line of each element, which no shift depends on: Si 2p3/2 at 107.1 eV in SiH4 gas (our estimate from the 107.3 eV that Ozaki et al., 2016 give for Si 2p, which we take for the doublet's centre); Cl 2p3/2 at 207.39 eV in HCl gas (as given by Beach, 1985); C 1s at 290.84 eV in CH4 gas (as given by Wang and Chong, 2025); Ti 2p3/2 at 453.8 eV from the Fermi level in titanium (as given by the X-Ray Data Booklet), with HSE06 made to match r²SCAN on TiCl4 gas instead; O 1s at 539.9 eV in H2O gas (as given by Ozaki et al., 2016). ", "known_errors": "Our lab check was on OH, water and small molecules on oxides, half of them on TiO₂. r²SCAN missed 14 measured shifts between two lines of one element in one sample by 0.30 eV on average, or 11% of their mean size (HSE06 by 0.31 eV and PBEsol by 0.29 eV), and by 1.1 at most, and had the right sign in 14 of the 14 of 0.2 eV or more. It missed 4 distances between lines of unlike elements by 0.34 eV on average, or 0.16% (HSE06 by 0.26 eV and PBEsol by 0.53 eV), and by 0.5 at most. That met our own marks. It had no case like this one, with such a species on this sort of substrate, so these values' errors may be larger. A transition metal's own line in a compound is less sure: r²SCAN missed 6 measured shifts of Ti, Cr, Fe and Co between gases by 0.45 eV on average, or 18% (HSE06 by 0.30 eV). The scale of Ti is set in a metallic crystal, and carries over to other materials less well. On such scales r²SCAN's binding energies of gases were off from measurements by -0.1 to +0.1 eV for Sn, -1.2 to -0.3 eV for Ti, -1.1 to -0.3 eV for Cr, +0.3 to +0.4 eV for Fe and +0.2 to +0.9 eV for Co (at most 0.3%), and no other element was tested. A distance between such a line and another element's has that error too, and shifts between like compounds should be surer. On the molecules by which we chose the PAW files, r²SCAN's shifts differed on average from those of all-electron PySCF, whose whole core relaxes, by 0.18 eV for Si (7%; 6 molecules; 0.11 eV in the final-state part alone), 0.09 eV for Cl (3%; 7 molecules; 0.03 eV in the final-state part alone), 0.05 eV for C (1%; 10 molecules; 0.03 eV in the final-state part alone), 0.09 eV for Ti (3%; 3 molecules; 0.10 eV in the final-state part alone) and 0.03 eV for O (2%; 8 molecules; 0.05 eV in the final-state part alone). In tests on a few insulators and semiconductors, a line moved by 0.03 eV on average and 0.16 at most with the holes twice as far apart, at the same coverage (21 holes, in PBEsol); by 0.03 eV on average and 0.10 at most with a thicker slab (9 holes, in PBEsol); by 0.01 eV on average and 0.08 at most with a finer k-mesh (15 holes, in PBEsol); by 0.03 eV on average and 0.13 at most with a cutoff of 600 eV and exact projectors (9 holes, in r²SCAN). Between our thin slabs of one compound, the distance of the substrate's own lines from each other varies by up to about 0.4 eV (0.7 in SrTiO₃). No shift of a surface species from a free molecule was checked against measurements, and such a one also has the error of the face's vacuum level. The lines are for this coverage, and include the field of the species in the other cells. In three PBEsol tests outside metals, a quarter of the coverage moved a line by 0.14 to 0.37 eV, or 14 to 27% of the species' change to the vacuum level. A line also depends on its structure: bonds 0.02 Å shorter moved one molecule's Hf 4f by 0.22 eV.", "substrate": {"about": "Its own lines are of a hole on one atom near the clean slab's middle, which is only 6 Å under its outermost atoms, moved by their initial-state shifts to the mean of that element's atoms there.", "binding_energy_eV": {"Ti 2p3/2": {"r²SCAN": 463.4, "HSE06": 463.7, "PBEsol": 462.98}, "O 1s": {"r²SCAN": 535.58, "HSE06": 535.64, "PBEsol": 535.67}}, "electronic_permittivity_in_the_slab's_middle_in_r²SCAN": 5.4, "change_of_the_vacuum_level_from_the_clean_face's_in_r²SCAN_eV": -0.27}, "lines": [{"line": "Si 2p3/2", "atom": "Si1", "which_is": "Si in C3H9Si, bonded to 3 C, and to O of the surface", "atoms_like_it_with_itself": 1, "bond_lengths_ang": {"C": [1.86, 1.86, 1.86], "surface O": [1.69]}, "height_over_the_clean_face's_outermost_heavy_atom_ang": 1.7, "binding_energy_eV": {"r²SCAN": 106.28, "HSE06": 106.35, "PBEsol": 106.21}, "shifts": [{"from": "free SiMe3Cl's Si bonded to 3 C and Cl", "eV": {"r²SCAN": -0.64, "HSE06": -0.6, "PBEsol": -0.69}, "initial-state_part_in_r²SCAN_eV": 0.47, "final-state_part_in_r²SCAN_eV": -1.11}], "in_r²SCAN": {"bader_charge_without_and_with_the_hole_e": [2.89, 2.18], "species'_gain_of_bader_electrons_with_the_hole": 0.24, "correction_for_the_hole's_images_already_included_eV": 3.56}}, {"line": "Cl 2p3/2", "atom": "Cl2", "which_is": "Cl, bonded to Ti of the surface", "atoms_like_it_with_itself": 1, "bond_lengths_ang": {"surface Ti": [2.26]}, "height_over_the_clean_face's_outermost_heavy_atom_ang": 1.6, "binding_energy_eV": {"r²SCAN": 203.17, "HSE06": 203.2, "PBEsol": 203.22}, "shifts": [{"from": "free SiMe3Cl's Cl bonded to Si", "eV": {"r²SCAN": -2.15, "HSE06": -2.1, "PBEsol": -2.1}, "initial-state_part_in_r²SCAN_eV": -0.19, "final-state_part_in_r²SCAN_eV": -1.96}], "in_r²SCAN": {"bader_charge_without_and_with_the_hole_e": [-0.56, 0.09], "species'_gain_of_bader_electrons_with_the_hole": 0.33, "correction_for_the_hole's_images_already_included_eV": 3.37}}, {"line": "C 1s", "atom": "C3", "which_is": "C in C3H9Si, bonded to 3 H and Si", "atoms_like_it_with_itself": 3, "bond_lengths_ang": {"H": [1.09, 1.09, 1.1], "Si": [1.86]}, "height_over_the_clean_face's_outermost_heavy_atom_ang": 2.0, "binding_energy_eV": {"r²SCAN": 289.31, "HSE06": 289.37, "PBEsol": 289.32}, "shifts": [{"from": "free SiMe3Cl's C bonded to 3 H and Si", "eV": {"r²SCAN": -0.84, "HSE06": -0.8, "PBEsol": -0.87}, "initial-state_part_in_r²SCAN_eV": 0.42, "final-state_part_in_r²SCAN_eV": -1.26}], "in_r²SCAN": {"bader_charge_without_and_with_the_hole_e": [-0.8, -1.42], "species'_gain_of_bader_electrons_with_the_hole": 0.12, "range_of_the_like_atoms'_initial-state_shifts_from_this_one_eV": [-0.01, 0.15], "correction_for_the_hole's_images_already_included_eV": 3.58}}, {"line": "Ti 2p3/2", "atom": "Ti4", "which_is": "surface Ti bonded to 5 O, and to Cl of the species", "atoms_like_it_with_itself": 1, "bond_lengths_ang": {"O": [1.82, 1.98, 1.98, 2.1, 2.11], "species Cl": [2.26]}, "height_over_the_clean_face's_outermost_heavy_atom_ang": -0.4, "binding_energy_eV": {"r²SCAN": 463.32, "HSE06": 463.54, "PBEsol": 462.92}, "shifts": [{"from": "the substrate's own line", "eV": {"r²SCAN": -0.07, "HSE06": -0.16, "PBEsol": -0.06}, "initial-state_part_in_r²SCAN_eV": -0.17, "final-state_part_in_r²SCAN_eV": 0.1}], "in_r²SCAN": {"bader_charge_without_and_with_the_hole_e": [2.27, 2.05], "correction_for_the_hole's_images_already_included_eV": 3.21}}, {"line": "O 1s", "atom": "O5", "which_is": "surface O bonded to 2 Ti, and to Si of the species", "atoms_like_it_with_itself": 1, "bond_lengths_ang": {"Ti": [1.96, 2.04], "species Si": [1.69]}, "height_over_the_clean_face's_outermost_heavy_atom_ang": 0.0, "binding_energy_eV": {"r²SCAN": 536.72, "HSE06": 536.79, "PBEsol": 536.73}, "shifts": [{"from": "the substrate's own line", "eV": {"r²SCAN": 1.13, "HSE06": 1.14, "PBEsol": 1.06}, "initial-state_part_in_r²SCAN_eV": 0.39, "final-state_part_in_r²SCAN_eV": 0.74}], "in_r²SCAN": {"bader_charge_without_and_with_the_hole_e": [-1.41, -0.86], "correction_for_the_hole's_images_already_included_eV": 3.28}}], "agreement_of_the_functionals": {"shifts_whose_sign_they_agree_on": 4, "shifts_whose_sign_they_disagree_on": 0, "other_shifts_within_0.1_eV_of_zero_in_one_or_more": 1, "their_mean_span": "0.08 eV, or 8% of the shifts' mean size"}, "clean_face's_top_atoms'_binding_energies_in_r²SCAN_eV": ["O bonded to 2 Ti, 0.0 Å deep: 535.58", "Ti bonded to 5 O, 0.9 Å deep: 463.26", "O bonded to 3 Ti, 0.6 Å deep: 535.92", "Ti bonded to 6 O, 1.4 Å deep: 463.46", "O bonded to 3 Ti, 1.4 Å deep: 535.66", "O bonded to 3 Ti, 2.4 Å deep: 536.18"], "structure": {"about": "In Å, with z along the outward normal. The atoms with lines are numbered, and the rest of the species and the slab's nearest atoms follow.", "cell_ang": [[11.325, 0.0, 0.0], [0.0, 10.247, 0.0], [0.0, 0.0, 27.0]], "atoms": ["Si1 0.00 0.00 0.00", "Cl2 5.65 2.10 -0.06", "C3 1.52 1.02 0.35", "Ti4 5.65 2.99 -2.13", "O5 -0.01 -0.43 -1.64", "C -1.54 0.98 0.38", "H -1.69 1.03 1.46", "H -1.44 2.01 0.04", "H -2.44 0.54 -0.06", "H 2.42 0.60 -0.10", "H 1.39 2.05 0.02", "H 1.68 1.07 1.43", "C 0.03 -1.64 0.87", "H -0.85 -2.25 0.61", "H 0.92 -2.21 0.61", "H 0.03 -1.52 1.96", "O 5.65 4.73 -1.60", "Ti -0.01 -2.13 -2.61", "O 3.73 2.57 -2.38", "O 7.57 2.57 -2.38", "Ti -0.01 0.80 -3.27", "O 5.65 4.02 -3.96", "O 5.65 1.14 -3.13", "O 3.76 -0.44 -1.73", "O 7.55 -0.44 -1.72", "O -0.01 -1.11 -4.06", "O -0.01 2.53 -2.36", "Ti 1.89 3.06 -2.55", "Ti 9.41 3.06 -2.55", "O 1.86 1.10 -3.14", "O -1.89 1.10 -3.14", "O 1.87 -2.55 -2.33", "O -1.89 -2.55 -2.33", "Ti 5.65 5.77 -3.08", "Ti 3.79 0.74 -3.15", "Ti 7.51 0.74 -3.15", "O 1.85 4.67 -1.68", "O 9.45 4.66 -1.68"]}, "run_times": ["the ground state of a slab in VASP, in PBEsol and then r²SCAN and then HSE06, with its answer to a field (158 atoms): 3,465 s on 16 vCPUs (Intel Xeon).", "a core hole of a slab in VASP, in PBEsol and then r²SCAN and then HSE06, 5 runs (158 atoms): 1,925 to 3,486 s each on 16 vCPUs (AMD EPYC, Intel Xeon)."]}